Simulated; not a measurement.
{"formula": "La5Ru2Sn", "space_group": "I4/mcm", "property": "surface energy and work function", "of": {"face": "(1 1 0)", "terminations": ["La4Ru2, with Ru at 1.70 Å beneath it as cut", "Ru, with 2 La at 0.15 Å beneath it as cut"]}, "method": {"name": "r²SCAN on a slab", "program": "dft", "known_error": "In our r²SCAN tests, work functions were 0.2 eV too low on average and up to 0.7 (37 faces of 16 crystals), and five elements' mean surface energies within 21% of measurement; compounds' are untested."}, "notes": ["The surface stress is rough: in our test on one face of a metal, it went from 0.8 to 1.9 N/m with the mesh and the thickness.", "The cut breaks 12.3 La–Ru (3.07 to 3.12 Å), 7.4 La–La (3.54 to 3.68 Å), 4.9 La–Sn (3.46 Å) and 1.2 Ru–Ru (3.39 Å) bonds per nm², for the two new faces together.", "The slab's two sides differ, so its energy and stress are their means, and any pair of numbers is in the order of the terminations.", "The slab is bare and stoichiometric. A learned potential (PET-OMat) chose its cut and starting positions, from which r²SCAN relaxed it, with its middle held. A reconstruction may have been missed, and no other thickness was tried.", "The values leave out spin–orbit coupling."], "values": {"mean_surface_energy_J_per_m2": 0.87, "work_function_eV": [2.84, 2.98], "mean_tensile_surface_stress_averaged_over_directions_N_per_m": 0.4, "outer_atoms_move_out_from_slab_middle_A": [{"Ru": -0.08, "La": -0.02}, {"Ru": -0.31}]}, "structure": {"cell": {"a": 8.04, "c": 14.301}, "sites": [["La", "4c", 0, 0, 0], ["La", "16l", 0.162, 0.662, 0.1305], ["Ru", "8h", 0.3509, 0.8509, 0], ["Sn", "4a", 0, 0, 0.25]], "relaxed_in": "r²SCAN", "starting_structure": "a calculated one from the Alexandria database", "slab": {"atoms": 32, "thickness_A": 11.4, "surface_cell": {"a": 9.13, "b": 9.13, "gamma": 103.0}}}, "ground_state": {"method": "r²SCAN", "program": "dft", "energy_above_hull_meV_per_atom": 30, "magnetic_order": "none"}, "notes_on_the_results": {"notes": ["Another cut of this face gives 0.89 J/m², as the mean of its two sides.", "Another cut of this face gives 0.88 J/m²."]}, "run_times": {"this_property": ["The learned potential PET-OMat, first guess at the structure, which DFT may not use (16 atoms): 10 s on 4 vCPUs (AMD EPYC).", "The learned potential PET-OMat, screening and relaxations of candidate slabs, 3 runs (at most 112 atoms): from 78 s (1 face) to 6.2 min (13 faces) on 16 vCPUs (AMD EPYC), summing to 9.2 min.", "r²SCAN relaxation in a fixed cell, 7 runs (cell with vacuum): from 40 s (32 atoms, 16 k-points, 8 steps) to 8.3 min (64 atoms, 12 k-points, 10 steps) on 16 vCPUs, summing to 18 min.", "r²SCAN single point, 11 runs: from 23 s (32 atoms, 49 k-points, cell with vacuum) to 4.2 min (32 atoms, 240 k-points) on 16 vCPUs, summing to 19 min.", "Together these used 12 vCPU-hours.", "These runs were for 7 cuts of its faces together."]}}